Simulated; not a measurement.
{"formula": "NiCu3", "space_group": "Cmmm", "property": "electron–phonon coupling and superconductivity", "method": {"name": "Harmonic phonons and their coupling to the electrons by linear response in r²SCAN, without spin–orbit coupling, and then the isotropic Eliashberg equations, with an assumed μ* of 0.13, the conventional value (arXiv:cond-mat/9604124), which we take at the phonons' root mean square energy", "program": "dft", "known_error": "In our tests on 39 superconductors it gave 0.3 to 5.5 times the measured transition temperature, and typically 1.3 times, on 20 its λ was typically 1.5 times the value inferred from experiment, and a few metals that hardly superconduct, or don't, got transitions of up to 12 K."}, "notes": ["The mesh of phonons stands for a supercell 13 Å wide. The electrons' smearing of 0.4 eV, with which the phonons were calculated, can hide a weak charge-density wave. For the sums over the Fermi surface, the phonons and their coupling were interpolated onto a much denser mesh.", "A transition temperature of zero means that none was found down to 0.1 K."], "caution": "Some of these results are doubtful; see the notes after them.", "structure": {"cell": {"a": 5.038, "b": 7.007, "c": 2.521}, "sites": [["Ni", "2a", 0, 0, 0], ["Cu", "2b", 0.5, 0, 0], ["Cu", "4f", 0.25, 0.25, 0.5]], "relaxed_in": "r²SCAN", "starting_structure": "a calculated one from the Alexandria database"}, "values": {"electron_phonon_coupling_lambda": 0.09, "lambda_by_the_element_that_moves": {"Ni": 0.02, "Cu": 0.07}, "three_lowest_branches_share_of_lambda_percent": 32, "most_strongly_coupled_share_of_the_zone_that_gives_half_of_lambda_percent": 43, "superconducting_temperature_K": 0.0, "superconducting_temperature_at_other_mu_star_K": {"0.10": 0, "0.16": 0}, "superconducting_temperature_anisotropic_K": 0.0, "sommerfeld_coefficient_with_phonon_enhancement_mJ_per_K2_per_mol_of_formula_units": 4.7, "states_of_both_spins_at_fermi_level_per_eV_per_atom": 0.46, "plasma_energy_eV": 6.0, "root_mean_square_fermi_speed_1e6_m_per_s": 0.58, "coupling_weighted_logarithmic_mean_phonon_energy_meV": 20, "coupling_weighted_root_mean_square_phonon_energy_meV": 23, "lambda_times_mean_square_phonon_energy_meV2": 48, "phonon_energy_below_which_half_of_lambda_lies_meV": 22, "highest_phonon_energy_meV": 35}, "ground_state": {"method": "r²SCAN", "program": "dft", "energy_above_hull_meV_per_atom": 24, "magnetic_order": "none"}, "notes_on_the_results": {"notes": ["With an eighth of the points on the mesh for the Fermi surface, λ comes out 1% higher. The full mesh's density of states is within 3% of the converged one. The phonons' own mesh wasn't refined. The phonons were calculated directly at none of the wavevectors that would double the primitive cell, so an instability there could be missed."]}, "run_times": {"this_property": ["r²SCAN single point (4 atoms, 224 k-points): 7 s on 4 vCPUs (Intel Xeon).", "r²SCAN relaxation (4 atoms, 864 k-points, 4 steps): 12 s on 4 vCPUs (Intel Xeon).", "r²SCAN relaxation (4 atoms, 4,394 k-points, 5 steps): 9 s on 16 vCPUs (AMD EPYC).", "r²SCAN DFPT electron–phonon coupling with its ground state, Boltzmann resistivity and Eliashberg equations (4 atoms, 1,215 k-points, 45-point q-mesh, 23,040-point fine k- and q-mesh): 6.0 min on 60 vCPUs (Intel Xeon).", "Together these used 6.0 vCPU-hours."]}}